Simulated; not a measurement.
{"formula": "CeSe2S", "space_group": "P2_1/m", "property": "lattice thermal conductivity", "of": {"temperature_K": 300}, "method": {"name": "the phonons' Boltzmann equation with three-phonon, four-phonon and isotope scattering, and wave-like tunnelling between branches, on forces from r²SCAN+rVV10", "program": "The DFT code, phono3py 4.13 and FourPhonon 1.3, with our own scripts for the force constants", "known_error": "In our test of r²SCAN+rVV10 near 300 K on 14 crystals of layers or chains, and none of molecules, it was typically a factor of 1.4 from the measured value, and mostly too high."}, "notes": ["The crystal is taken as perfectly ordered, and any mixing of its elements on one kind of site, as in a solid solution, would usually lower the conductivity, and greatly if their masses differ widely.", "The conductivity is a mean over directions, for the perfect lattice as it is at 0 K, whether or not that survives to this temperature.", "The force constants were fitted to the forces in 178 randomly displaced supercells, with Born charges found by perturbation theory with r²SCAN.", "Across weak bonds the value is the least sure: in three layered crystals, other random supercells moved it by 11 to 24%, and the ratio of the best direction to the worst by up to 37%.", "The strongest bonds set the cubic forces' share, which says little of a loosely held atom.", "The carriers' medians are weighted by the heat that each mode carries, and that of the free path needn't be the product of the other two. These medians follow whichever modes still carry the heat, so more scattering can raise them.", "The carriers' speed along a direction is only its part that way, and the figures that name no direction are of the mean.", "Branches are counted from the lowest at each wavevector.", "The phonons' mesh has 1,309 wavevectors, and a listed mode's share of the heat is that of all its equivalent wavevectors together. The modes nearest Γ also stand for the longer waves that the mesh misses, so their shares, and those of the lowest frequencies, depend on the mesh. The four-phonon rates are sampled at random, so the lifetime and share of a mode that is scattered mostly that way can be far off.", "Tunnelling between branches is in the conductivity, and is left out of the shares of the heat and of the medians.", "An element's sites are numbered in the order in which the structure lists them.", "Wavevectors q are in the reciprocal axes of the conventional cell.", "The remaining notes are on the crystal's structure and ground state.", "r²SCAN leaves the 4f electron of trivalent Ce at the Fermi level, which can make an insulator a metal. A partly filled 4f shell has several states in r²SCAN, and a calculation can end in one that is up to 0.1 eV per atom above the lowest."], "caution": "The crystal's structure or ground state is in some doubt; see the notes after the results.", "structure": {"cell": {"a": 5.504, "b": 4.096, "c": 9.356, "beta": 97.28}, "sites": [["Ce", "2e", 0.2187, 0.25, 0.3551], ["Se", "2e", 0.0466, 0.25, 0.8238], ["Se", "2e", 0.6293, 0.25, 0.8443], ["S", "2e", 0.735, 0.25, 0.4419]], "relaxed_in": "r²SCAN+rVV10", "starting_structure": "a guess, made by putting other elements into another crystal's structure, and relaxing or resizing it with learned potentials"}, "values": {"conductivity_W_per_m_K": 2.1, "conductivity_by_axis_W_per_m_K": {"a": 2.7, "b": 2.8, "c": 0.68}, "principal_conductivities_W_per_m_K": [0.65, 2.7, 2.8], "isotopically_pure_conductivity_W_per_m_K": 2.1, "conductivity_in_100_nm_grains_W_per_m_K": 1.6, "conductivity_by_axis_within_one_100_nm_grain_W_per_m_K": {"a": 2.3, "b": 2.1, "c": 0.42}, "frequency_below_which_heat_is_carried_in_100_nm_grains_cm-1": {"50%": 48, "90%": 136}, "percent_of_heat_by_the_lowest_three_branches_in_100_nm_grains": 63, "lattice_thermal_diffusivity_mm2_per_s": 1.4, "isochoric_heat_capacity_MJ_per_m3_K": 1.5, "heat_carriers": {"median_free_path_nm": 16, "median_speed_km_per_s": 1.6, "median_lifetime_ps": 9.7, "percent_of_heat_capacity_that_carries_half_the_heat": 2.4}, "heat_carriers_along_the_best_direction": {"median_speed_km_per_s": 1.3, "median_lifetime_ps": 9.7, "percent_of_heat_capacity_that_carries_half_the_heat": 1.6}, "heat_carriers_along_the_worst_direction": {"median_speed_km_per_s": 1.2, "median_lifetime_ps": 40, "percent_of_heat_capacity_that_carries_half_the_heat": 0.11}, "frequency_below_which_heat_is_carried_cm-1": {"50%": 40, "90%": 112}, "percent_of_heat_by_frequency_cm-1": {"0 to 25": 32, "25 to 50": 32, "50 to 75": 18, "75 to 100": 6, "100 to 125": 3, "125 to 150": 2, "150 to 175": 1, "175 to 200": 0, "200 to 225": 1, "over 225": 5}, "percent_of_heat_by_branch": {"1": 21, "2": 27, "3": 23, "4": 5, "5": 4, "6": 3, "7 to 24": 18}, "modes_that_carry_the_most_heat": [{"branch": 3, "at": "q = (0, 1/17, 0)", "equivalent_wavevectors": 2, "frequency_cm-1": 19, "speed_km_per_s": 4.0, "lifetime_ps": 110, "percent_of_heat": 4.4}, {"branch": 3, "at": "q = (0, 1/17, 1/7)", "equivalent_wavevectors": 4, "frequency_cm-1": 23, "speed_km_per_s": 3.3, "lifetime_ps": 35, "percent_of_heat": 1.9}, {"branch": 2, "at": "q = (1/11, 1/17, 0)", "equivalent_wavevectors": 4, "frequency_cm-1": 18, "speed_km_per_s": 2.5, "lifetime_ps": 43, "percent_of_heat": 1.4}, {"branch": 2, "at": "q = (0, 1/17, 1/7)", "equivalent_wavevectors": 4, "frequency_cm-1": 12, "speed_km_per_s": 1.7, "lifetime_ps": 97, "percent_of_heat": 1.3}, {"branch": 3, "at": "q = (0, 0, 1/7)", "equivalent_wavevectors": 2, "frequency_cm-1": 14, "speed_km_per_s": 2.6, "lifetime_ps": 61, "percent_of_heat": 1.2}, {"branch": 3, "at": "q = (1/11, 1/17, 0)", "equivalent_wavevectors": 4, "frequency_cm-1": 25, "speed_km_per_s": 3.2, "lifetime_ps": 18, "percent_of_heat": 0.9}, {"branch": 3, "at": "q = (1/11, 1/17, −1/7)", "equivalent_wavevectors": 4, "frequency_cm-1": 26, "speed_km_per_s": 3.0, "lifetime_ps": 22, "percent_of_heat": 0.9}, {"branch": 3, "at": "q = (1/11, 0, −1/7)", "equivalent_wavevectors": 2, "frequency_cm-1": 22, "speed_km_per_s": 3.4, "lifetime_ps": 25, "percent_of_heat": 0.8}], "heat_capacity_weighted_anharmonic_linewidth_percent_of_frequency": 2.7, "cubic_forces_at_classical_thermal_displacements_percent_of_harmonic": 20, "four_phonon_percent_of_heat_carrying_phonons_scattering": 20, "tunnelling_percent_of_conductivity": 4}, "ground_state": {"method": "r²SCAN+rVV10", "program": "dft", "energy_above_hull_meV_per_atom": 12, "magnetic_order": "none"}, "notes_on_the_results": {"notes": ["The direction of the lowest principal value lies 1° from the normal to a and b.", "The conductivity would be 39% higher without four-phonon scattering, and 5% lower in the relaxation-time approximation.", "Our own correction for the longest sound waves, which phono3py's mesh samples poorly, gives 8% of the conductivity.", "The grains' walls are taken to scatter every phonon. The conductivity in grains includes 0.09 W/(m K) of tunnelling, which was calculated again with the walls' scattering added to the modes' widths. The values by axis within one grain include tunnelling.", "Tunnelling isn't calculated again for the mean values without four-phonon scattering and with one isotope of each element, but is held at 0.09 W/(m K).", "By the fitted force constants, the lowest optical mode at Γ is 36 cm⁻¹, with 97% of its kinetic energy on Se (56% on Se2 and 42% on Se1); and the lowest mode of the waves that double the cell, at q = (0, 0, 1/2), is 14 cm⁻¹, moving the atoms mostly along a, with 45% of its kinetic energy on Ce, 45% on Se (23% on Se1 and 22% on Se2) and 10% on S. Under 40 cm⁻¹ the fit can be off by tens of cm⁻¹, and can hide a weak instability. A mode can be low because its atoms are heavy, so these shares needn't show which atom is held most loosely.", "A separate calculation of its harmonic spectrum, by frozen waves, found no imaginary mode at its own wavevectors.", "The remaining notes are on the crystal's structure and ground state.", "Another structure of this formula, one from Alexandria in space group Cmcm, lies 11 meV per atom below the crystal.", "At its size, the gap in r²SCAN+rVV10 is typically 20 to 40% too narrow, by our tests, and can be under half the real one.", "Its Ce comes out tetravalent, with no moment, which is doubtful in a compound without N, O, F or Cl: in our tests Ce was trivalent in all 30 such compounds that had a gap and a measured structure, though most of their formulas ask for that. So the real crystal, if it exists, may have moments on Ce, and then a narrower gap or none, whatever the method's usual error."]}, "run_times": {"this_property": ["Drawing of randomly displaced supercells: 2 s on 4 vCPUs (AMD EPYC).", "r²SCAN+rVV10 single point, 136 runs: from 6 s (32 atoms, 8 k-points) to 92 s (40 atoms, 18 k-points) on 16 vCPUs, summing to 32 min.", "r²SCAN+rVV10 single point, 46 runs: from 22 s (24 atoms, 8 k-points) to 49 s (24 atoms, 12 k-points) on 4 vCPUs (Intel Xeon), summing to 27 min.", "r²SCAN DFPT permittivity and Born charges with their ground state (8 atoms, 120 k-points, 480-point k-mesh for the field's response in a reduced basis, 840-point k-mesh for the sum of the electric susceptibility): 2.4 min on 16 vCPUs (AMD EPYC).", "phono3py and FourPhonon, phonon Boltzmann transport with three-phonon scattering and randomly sampled four-phonon processes, after a fit of force constants to given forces (8 atoms, 1,309 three-phonon q-points): 4.6 min on 16 vCPUs (Intel Xeon).", "Together these used 12 vCPU-hours."]}}